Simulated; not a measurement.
{"formula": "Ca2MgNi4Ge3", "space_group": "P-4m2", "property": "Bader charges", "method": {"name": "r²SCAN, with Bader's analysis of the density", "program": "our DFT code", "known_error": "In our tests on over 100 crystals, our DFT code's and VASP's mean charges of an element differed by 0.01 e in the median, and by about 0.3 e at most, in perchlorates, where our DFT code's match a calculation with all the electrons."}, "notes": ["Sites are numbered by element in the order of the structure's list, and are given only where an element's atoms differ by 0.05 e or more.", "A Bader charge is not an oxidation state: in a salt it's usually smaller, and in an alloy it also counts how the atoms share the space.", "Our own script averages the atoms' charges, and gives any maximum of the density on a bond between two like atoms of a non-metal or metalloid to those atoms.", "Electrons between the atoms, as in an electride, count as an atom's unless the density has a maximum there."], "values": {"mean_charges_e": {"Ca": 1.39, "Mg": 1.49, "Ni": -0.66, "Ge": -0.55}, "charges_of_unlike_sites_e": {"Ni1": -0.31, "Ni2": -0.31, "Ni3": -1.01, "Ge1": -0.83, "Ge2": -0.41}, "mean_basin_volumes_Å3": {"Ca": 13.2, "Mg": 6.3, "Ni": 17.7, "Ge": 20.7}}, "structure": {"cell": {"a": 4.082, "c": 9.935}, "sites": [["Ca", "2g", 0, 0.5, 0.2601], ["Mg", "1a", 0, 0, 0], ["Ni", "1c", 0.5, 0.5, 0.5], ["Ni", "1d", 0, 0, 0.5], ["Ni", "2g", 0, 0.5, 0.8574], ["Ge", "1b", 0.5, 0.5, 0], ["Ge", "2g", 0, 0.5, 0.6215]], "relaxed_in": "r²SCAN", "starting_structure": "a calculated one from the Alexandria database"}, "ground_state": {"method": "r²SCAN", "program": "our DFT code", "energy_above_hull_meV_per_atom": 52, "magnetic_order": "none"}, "repeats": [{"of": "Bader's analysis", "report": ["The program critic2 divided VASP's r²SCAN density of our DFT code's structure among the atoms by Bader's method.", "Bader charges, in e, as each element's mean: Ca +1.39, Mg +1.43, Ni −0.65 and Ge −0.53.", "Where an element's atoms differ, their charges by site are: Ni1 −0.32, Ni2 −0.32, Ni3 −0.98, Ge1 −0.81 and Ge2 −0.39."]}], "run_times": {"this_property": ["Our DFT code, r²SCAN single point with Bader charges (10 atoms, 576 k-points): 61 s on 4 vCPUs (AMD EPYC)."]}}